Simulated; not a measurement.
{"formula": "C19H19NO", "space_group": "Cc", "property": "relaxed structure and formation energy", "method": {"name": "r²SCAN+rVV10", "program": "dft", "known_error": "On molecular and organic crystals with hydrogen in our tests, none with a Hubbard U, it put 14 formation energies 0.1 eV per atom below their measured enthalpies, and made volumes 5% too small, on average. Its competing phases and elements may have used any of our builds. Put on one zero, their energies agreed within 0.13 meV per atom in nine of ten, but about one magnetic run in fifty ended in another state."}, "notes": ["The hull is built from a list of measured and predicted phases of these elements, in the same method. Most of those were relaxed by a learned potential and then loosely by DFT, which in a few left the potential's cell as it was.", "The formation energy leaves out zero-point energy, which matters with so much hydrogen.", "The cohesive energy is relative to free atoms, and not to free molecules.", "An organic compound can lie far above the hull and still keep, since its bonds change only over high barriers.", "The groups are judged by their atoms' distances, and leave out bonds to metals.", "A label such as C1 counts that element's sites, in the structure's order.", "The formation energy is relative to graphite, H₂ molecules, O₂ molecules and N₂ molecules.", "Our list of phases has no other structure of this formula, so none was compared.", "In a crystal of molecules, the gap in r²SCAN+rVV10 was typically 35 to 45% narrower than by G₀W₀ in our tests."], "values": {"formation_energy_eV_per_atom": -0.068, "energy_above_hull_meV_per_atom": 162, "cohesive_energy_eV_per_atom": 5.03, "band_gap_eV": 3.54, "gap_is_direct": true, "least_direct_gap_eV": 3.54, "density_g_per_cm3": 1.35, "volume_Å3_per_atom": 8.52, "magnetic_order": "none", "covalent_groups_of_non_metals_per_formula_unit": {"C19H19NO": 1}, "dimensions_of_bonding": 0, "is_polar": true, "nearest_neighbours_Å": {"C–H": 1.08, "C–N": 1.33, "C–O": 1.37, "C–C": 1.39}, "neighbours": {"C1, C3, C6 and C7": "1 H at 1.09 Å and 3 C at 1.51 to 1.57 Å", "C2, C4, C5, C11, C12, C13 and C14": "1 H at 1.08 to 1.09 Å and 2 C at 1.39 to 1.40 Å (C–C–C 118 to 121°)", "C8, C9 and C10": "2 H at 1.09 Å (108 to 109° apart) and 2 C at 1.53 to 1.56 Å (C–C–C 94 to 103°)", "C15": "1 O at 1.37 Å and 2 C at 1.39 and 1.40 Å", "C16": "3 C (2 at 1.40 and 1 at 1.51 Å)", "C17": "1 H at 1.10 Å, 1 O at 1.44 Å and 2 C at 1.50 and 1.52 Å", "C18": "1 H at 1.08 Å, 1 N at 1.33 Å and 1 C at 1.39 Å (N–C–C 124°)", "C19": "1 N at 1.34 Å and 2 C at 1.39 and 1.50 Å", "H1, H2, H3, H4, H5, H6, H7, H8, H9, H10, H11, H12, H13, H14, H15, H16, H17, H18 and H19": "1 C at 1.08 to 1.10 Å", "O": "2 C at 1.37 and 1.44 Å (112° apart)", "N": "2 C at 1.33 and 1.34 Å (118° apart)"}, "lowest_mixture_of_other_formulas": [{"formula": "CH4", "space_group": "I-43m", "share_of_atoms": 0.438, "formation_energy_eV_per_atom": -0.258, "structure_is_from": "the Materials Project"}, {"formula": "C", "share_of_atoms": 0.388}, {"formula": "NH3·H2O", "space_group": "Pbca", "share_of_atoms": 0.175, "formation_energy_eV_per_atom": -0.675}], "energy_above_that_mixture_meV_per_atom": 162}, "structure": {"cell": {"a": 12.096, "b": 10.13, "c": 11.22, "beta": 97.5}, "sites": [["C", "4a", 0, 0.0102, 0], ["C", "4a", 0.0169, 0.3861, 0.8409], ["C", "4a", 0.0316, 0.123, 0.4416], ["C", "4a", 0.0442, 0.4529, 0.4974], ["C", "4a", 0.0638, 0.4211, 0.9562], ["C", "4a", 0.1134, 0.0526, 0.0707], ["C", "4a", 0.1534, 0.1467, 0.4981], ["C", "4a", 0.159, 0.0802, 0.622], ["C", "4a", 0.1947, 0.0851, 0.98], ["C", "4a", 0.2273, 0.0532, 0.4354], ["C", "4a", 0.2638, 0.4672, 0.2545], ["C", "4a", 0.2856, 0.4085, 0.7098], ["C", "4a", 0.3143, 0.3564, 0.2129], ["C", "4a", 0.3597, 0.3955, 0.6257], ["C", "4a", 0.3871, 0.371, 0.1274], ["C", "4a", 0.4126, 0.4949, 0.0832], ["C", "4a", 0.4488, 0.2688, 0.9623], ["C", "4a", 0.4536, 0.0204, 0.2717], ["C", "4a", 0.478, 0.1333, 0.9219], ["H", "4a", 0.0269, 0.112, 0.344], ["H", "4a", 0.0283, 0.2889, 0.8041], ["H", "4a", 0.0789, 0.4221, 0.5867], ["H", "4a", 0.1045, 0.1311, 0.1355], ["H", "4a", 0.115, 0.3524, 0.0135], ["H", "4a", 0.1058, 0.1261, 0.6817], ["H", "4a", 0.1561, 0.1473, 0.9065], ["H", "4a", 0.1796, 0.2496, 0.4976], ["H", "4a", 0.2129, 0.0622, 0.3377], ["H", "4a", 0.2071, 0.4563, 0.3211], ["H", "4a", 0.244, 0.0746, 0.6685], ["H", "4a", 0.2457, 0.3213, 0.7405], ["H", "4a", 0.2674, 0.1376, 0.0244], ["H", "4a", 0.298, 0.2582, 0.2451], ["H", "4a", 0.3154, 0.074, 0.4643], ["H", "4a", 0.368, 0.2952, 0.912], ["H", "4a", 0.3788, 0.2977, 0.5939], ["H", "4a", 0.4158, 0.045, 0.1814], ["H", "4a", 0.4714, 0.4162, 0.4314], ["O", "4a", 0.4338, 0.2591, 0.0874], ["N", "4a", 0.4339, 0.1008, 0.8103]], "relaxed_in": "r²SCAN+rVV10", "before_relaxation": {"source": "a measured one from the Crystallography Open Database", "space_group": "Cc", "cell": {"a": 12.228, "b": 10.289, "c": 11.513, "beta": 97.8}, "sites": [["C", "4a", 0, 0.0039, 0], ["C", "4a", 0.0202, 0.3915, 0.8404], ["C", "4a", 0.0312, 0.1273, 0.4429], ["C", "4a", 0.0447, 0.4533, 0.4954], ["C", "4a", 0.0658, 0.4237, 0.9535], ["C", "4a", 0.113, 0.0464, 0.0669], ["C", "4a", 0.1526, 0.1491, 0.4969], ["C", "4a", 0.1597, 0.0832, 0.6178], ["C", "4a", 0.1922, 0.0789, 0.9777], ["C", "4a", 0.2241, 0.0571, 0.4346], ["C", "4a", 0.2685, 0.4616, 0.2498], ["C", "4a", 0.2913, 0.4164, 0.7075], ["C", "4a", 0.3171, 0.3518, 0.2082], ["C", "4a", 0.3638, 0.4039, 0.6254], ["C", "4a", 0.3896, 0.3665, 0.1251], ["C", "4a", 0.4147, 0.4884, 0.0827], ["C", "4a", 0.449, 0.2656, 0.9624], ["C", "4a", 0.4573, 0.0168, 0.2739], ["C", "4a", 0.4792, 0.1323, 0.9228], ["H", "4a", 0.0288, 0.1135, 0.3566], ["H", "4a", 0.032, 0.308, 0.8092], ["H", "4a", 0.0747, 0.4281, 0.5726], ["H", "4a", 0.1079, 0.1156, 0.1269], ["H", "4a", 0.1103, 0.3633, 0.0013], ["H", "4a", 0.1121, 0.1251, 0.6699], ["H", "4a", 0.1549, 0.1317, 0.9121], ["H", "4a", 0.177, 0.2419, 0.4992], ["H", "4a", 0.2064, 0.0646, 0.3483], ["H", "4a", 0.2198, 0.453, 0.3071], ["H", "4a", 0.2363, 0.0758, 0.658], ["H", "4a", 0.2572, 0.3414, 0.7347], ["H", "4a", 0.258, 0.1263, 0.0155], ["H", "4a", 0.3012, 0.2678, 0.2359], ["H", "4a", 0.3036, 0.075, 0.4577], ["H", "4a", 0.376, 0.2895, 0.9175], ["H", "4a", 0.3792, 0.3198, 0.5977], ["H", "4a", 0.4277, 0.0392, 0.1959], ["H", "4a", 0.474, 0.4313, 0.4376], ["O", "4a", 0.4347, 0.2549, 0.0852], ["N", "4a", 0.4354, 0.1024, 0.813]]}}, "measured": ["Measured at 150 K: a = 12.228 Å, b = 10.289 Å, c = 11.513 Å and β = 97.80° (Journal of Organic Chemistry, 2013; COD 4027953). The relaxed volume is 5.0% smaller. In the measured cell, the relaxed fractional coordinates put every atom but H within 0.10 Å of its measured place, and every H within 0.25 Å. A measured place of H is often rough, above all where it was found with X-rays, which hardly see H and put it too near the atom that it is bonded to."], "notes_on_the_results": {"notes": ["DFT reaches this structure both by itself and after a learned potential has taken the relaxation's first steps. No distortion of lower symmetry was looked for, except any that an order of spins or orbitals brings, so the crystal may be unstable against one.", "Its volume ends 5% smaller than in the measured structure from which it began. The calculation leaves out thermal and zero-point expansion.", "The strongest bonds, judged by their lengths, form separate C₁₉H₁₉ON groups, and the shortest contact between those is H–H at 2.28 Å. Between atoms other than H it is C–O at 3.17 Å.", "No moments survive from a start with parallel spins.", "The band gap is direct, at the zone-boundary point k = (1, 0, 0). The valence bands are as high at Γ, to within 0.01 eV. Here k is in the reciprocal axes of the conventional cell."]}, "run_times": {"relaxation_and_ground_state": ["The learned potential PET-MAD, first guess at the structure, which DFT may not use (80 atoms): 65 s on 4 vCPUs (AMD EPYC).", "r²SCAN+rVV10 single point, 2 runs (80 atoms, 16 k-points, spin-polarised): 19 to 26 s each on 16 vCPUs (Intel Xeon).", "r²SCAN+rVV10 relaxation, 4 runs (80 atoms): from 18 s (12 k-points, 7 steps) to 45 s (60 k-points, 2 steps) on 16 vCPUs, summing to 1.9 min.", "r²SCAN+rVV10 single point with band energies, 2 runs (80 atoms, 16 k-points): 12 s (bands at 10 k-points) and 40 s (bands at 52 k-points) on 16 vCPUs.", "Together these used 61 vCPU-minutes."]}}